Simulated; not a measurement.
{"formula": "Ni2ZnGe", "space_group": "P4/mmm", "property": "relaxed structure and formation energy", "method": {"name": "r²SCAN", "program": "dft", "known_error": "On alloys and other crystals with few anions or none in our tests, it missed measured formation enthalpies by 0.05 eV per atom and volumes by 1.5% on average. Its competing phases and elements may have used any of our builds. Put on one zero, their energies agreed within 0.13 meV per atom in nine of ten, but about one magnetic run in fifty ended in another state."}, "notes": ["A learned potential took the relaxation's first steps, and DFT finished it. No distortion of lower symmetry was looked for, except any that an order of spins or orbitals brings, so the crystal may be unstable against one.", "The hull is built from a list of measured and predicted phases of these elements, in the same method. Most of those were relaxed by a learned potential and then loosely by DFT, which in a few left the potential's cell as it was.", "In our tests the cohesive energies of 22 transition metals missed by 0.4 eV per atom on average, and a compound carries its elements' errors in proportion.", "The states at the Fermi level are averaged over about 0.1 eV.", "The formation energy is relative to ferromagnetic fcc Ni, hcp Zn and diamond Ge."], "values": {"formation_energy_eV_per_atom": -0.195, "energy_above_hull_meV_per_atom": 64, "cohesive_energy_eV_per_atom": 3.86, "band_gap_eV": 0.0, "states_at_fermi_level_per_eV_per_atom": 0.43, "unenhanced_sommerfeld_coefficient_mJ_per_K2_per_mol_of_atoms": 1.01, "density_g_per_cm3": 8.95, "volume_Å3_per_atom": 11.85, "magnetic_order": "none", "dimensions_of_bonding": 3, "is_polar": false, "nearest_neighbours_Å": {"Ni–Ge": 2.49, "Ni–Zn": 2.49}, "neighbours": {"Ni": "4 Zn at 2.49 Å, 4 Ge at 2.49 Å and 4 Ni at 2.82 Å", "Zn": "8 Ni at 2.49 Å and 4 Ge at 2.82 Å", "Ge": "8 Ni at 2.49 Å and 4 Zn at 2.82 Å"}, "shortest_distances_of_other_pairs_Å": {"Zn–Zn": 2.98, "Ge–Ge": 2.98}, "lowest_mixture_of_other_formulas": [{"formula": "Ni6Zn5Ge", "space_group": "Immm", "share_of_atoms": 0.6, "formation_energy_eV_per_atom": -0.257, "structure_is_by_analogy": true}, {"formula": "NiGe", "space_group": "Pnma", "share_of_atoms": 0.4, "formation_energy_eV_per_atom": -0.263, "structure_is_from": "the Materials Project"}], "energy_above_that_mixture_meV_per_atom": 64}, "structure": {"cell": {"a": 3.99, "c": 2.977}, "sites": [["Ni", "2e", 0, 0.5, 0.5], ["Zn", "1a", 0, 0, 0], ["Ge", "1c", 0.5, 0.5, 0]], "relaxed_in": "r²SCAN", "before_relaxation": {"source": "a calculated one from the Alexandria database", "space_group": "P4/mmm", "cell": {"a": 4.025, "c": 3.05}, "sites": [["Ni", "2e", 0, 0.5, 0.5], ["Zn", "1a", 0, 0, 0], ["Ge", "1c", 0.5, 0.5, 0]]}}, "notes_on_the_results": {"notes": ["Another structure of this formula, one from the Materials Project in space group Fm-3m, lies 15 meV per atom below the crystal. That structure has a formation energy of −0.211 eV per atom and 11.8 Å³ per atom, and is listed with 4 atoms in its primitive cell. On its own mesh of k-points, that structure's gap is zero in r²SCAN. The Materials Project or the COD lists a sample in that space group.", "No lower state came from starting with parallel spins."]}, "run_times": {"relaxation_and_ground_state": ["The learned potential PET-OMat, first guess at the structure, which DFT may not use (4 atoms): 8 s on 4 vCPUs (Intel Xeon).", "r²SCAN single point, 4 runs (4 atoms): from 7 s (686 k-points, light settings) to 10 s (686 k-points, spin-polarised, light settings) on 4 vCPUs (Intel Xeon), summing to 34 s.", "r²SCAN relaxation (4 atoms, 768 k-points, 5 steps): 8 s on 4 vCPUs (Intel Xeon).", "r²SCAN relaxation (4 atoms, 4,320 k-points, 7 steps): 14 s on 16 vCPUs (Intel Xeon).", "r²SCAN single point with band energies (4 atoms, 882 k-points, bands at 397 k-points): 18 s on 4 vCPUs (Intel Xeon).", "Together these used 8.3 vCPU-minutes."]}}